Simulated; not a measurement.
{"formula": "RbLiInBr3", "space_group": "P2_1/m", "property": "relaxed structure and formation energy", "method": {"name": "r²SCAN+rVV10", "program": "dft"}, "notes": ["The hull is built from a list of measured and predicted phases of these elements, in the same method. Most of those were relaxed by a learned potential and then loosely by DFT, which in a few left the potential's cell as it was.", "A label such as Br1 counts that element's sites, in the structure's order.", "The formation energy is relative to bcc Rb, bcc Li, fcc In and solid Br₂.", "Our list of phases has no other structure of this formula, so none was compared.", "The gap of a halide in r²SCAN+rVV10 is typically 25 to 35% too narrow, by our tests."], "structure": {"cell": {"a": 9.851, "b": 4.353, "c": 9.905, "beta": 93.48}, "sites": [["Rb", "2e", 0.1865, 0.25, 0.1398], ["Li", "2e", 0.5886, 0.25, 0.099], ["In", "2e", 0.1896, 0.25, 0.6138], ["Br", "2e", 0.5298, 0.25, 0.842], ["Br", "2e", 0.8393, 0.25, 0.1315], ["Br", "2e", 0.8918, 0.25, 0.6177]], "relaxed_in": "r²SCAN+rVV10", "before_relaxation": {"source": "a calculated one from the Alexandria database", "space_group": "P2_1/m", "cell": {"a": 10.119, "b": 4.491, "c": 10.209, "beta": 96.28}, "sites": [["Rb", "2e", 0.192, 0.25, 0.1528], ["Li", "2e", 0.5925, 0.25, 0.0921], ["In", "2e", 0.1711, 0.25, 0.6318], ["Br", "2e", 0.5148, 0.25, 0.8431], ["Br", "2e", 0.8413, 0.25, 0.1175], ["Br", "2e", 0.8689, 0.25, 0.6052]]}}, "values": {"formation_energy_eV_per_atom": -1.444, "energy_above_hull_meV_per_atom": 50, "cohesive_energy_eV_per_atom": 3.03, "band_gap_eV": 3.26, "gap_is_direct": false, "least_direct_gap_eV": 3.3, "density_g_per_cm3": 3.5, "volume_Å3_per_atom": 35.33, "magnetic_order": "none", "dimensions_of_bonding": 3, "is_polar": false, "nearest_neighbours_Å": {"Li–Br": 2.47, "In–Br": 2.94, "Rb–Br": 3.37}, "neighbours": {"Rb": "7 Br at 3.37 to 3.54 Å", "Li": "4 Br (1 at 2.47, 2 at 2.55 and 1 at 2.58 Å) [LiBr₄, with angles of 99, 107, 116 and 117°]", "In": "5 Br (1 at 2.94, 2 at 3.23 and 2 at 3.36 Å) [1 more Br at 3.93 Å]", "Br1": "3 Li (2 at 2.55 and 1 at 2.58 Å) and 2 Rb at 3.54 Å", "Br2": "1 Li at 2.47 Å, 2 In at 3.36 Å and 3 Rb (1 at 3.42 and 2 at 3.46 Å)", "Br3": "3 In (1 at 2.94 and 2 at 3.23 Å) and 2 Rb at 3.37 Å"}, "shortest_distances_of_other_pairs_Å": {"Li–Li": 3.35, "Rb–Li": 3.98}, "lowest_mixture_of_other_formulas": [{"formula": "Rb3InBr6", "space_group": "Pnma", "share_of_atoms": 0.556, "formation_energy_eV_per_atom": -1.648, "structure_is_by_analogy": true}, {"formula": "LiBr", "space_group": "Fm-3m", "share_of_atoms": 0.333, "formation_energy_eV_per_atom": -1.736, "structure_is_from": "the Materials Project"}, {"formula": "In", "share_of_atoms": 0.111}], "energy_above_that_mixture_meV_per_atom": 50}, "notes_on_the_results": {"notes": ["DFT reaches this structure both by itself and after a learned potential has taken the relaxation's first steps. No distortion of lower symmetry was looked for, except any that an order of spins or orbitals brings, so the crystal may be unstable against one.", "Through its 4 Br, Li shares edges with 2 Li, and corners with 2 Li (Li–Br–Li 117°) and 2 In. Through its 5 Br, In shares edges with 4 In, and corners with 2 Li. That count leaves out Rb.", "No moments survive from a start with parallel spins.", "The band gap is indirect, from a point near k = (0, 0.14, 0) to the zone-boundary point k = (0.5, 0, −0.5). The least direct gap lies at the zone-boundary point k = (0.5, 0, −0.5). Here k is in the reciprocal axes of the conventional cell."], "on_the_method": {"known_error": "On compounds with a large volume per atom in our tests, it missed measured formation enthalpies by 0.06 eV per atom and volumes by 1.7% on average. Its competing phases and elements may have used any of our builds. Put on one zero, their energies agreed within 0.13 meV per atom in nine of ten, but about one magnetic run in fifty ended in another state."}}, "run_times": {"relaxation_and_ground_state": ["The learned potential PET-MAD, first guess at the structure, which DFT may not use (12 atoms): 13 s on 4 vCPUs (AMD EPYC).", "r²SCAN+rVV10 single point, 2 runs (12 atoms, 24 k-points, spin-polarised): 19 to 20 s each on 4 vCPUs (Intel Xeon).", "r²SCAN+rVV10 relaxation, 2 runs (12 atoms): 7 s (24 k-points, 8 steps) and 8 s (90 k-points, 2 steps) on 16 vCPUs.", "r²SCAN+rVV10 relaxation (12 atoms, 12 k-points, 7 steps): 25 s on 4 vCPUs (Intel Xeon).", "r²SCAN+rVV10 single point with band energies, 2 runs (12 atoms, 24 k-points): 3 s (bands at 24 k-points) and 12 s (bands at 78 k-points) on 16 vCPUs.", "Together these used 13 vCPU-minutes."]}}